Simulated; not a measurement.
{"property": "binding energies and charge levels of a defect pair", "host": "4H-SiC", "formula": "SiC", "space_group": "P6_3mc", "defect": "P on a site of C next to an interstitial N", "symbol": "P_C–N_i", "method": "The defects' values and the gaps are calculated by DFT, and not measured. The main ones are the hybrid HSE06's, with r²SCAN's beside them where those were obtained. The program is the DFT code, a plane-wave PAW code, at 420 eV, with one mean-value k-point in each supercell. In every functional the cell is held at r²SCAN's lattice, and the host's sites and the distances between them are r²SCAN's. At each charge r²SCAN relaxed many starts in the small cell (sites, bonds made or broken, spins and random moves), and the best of those in the main cell. HSE06 then relaxed the best few at the charges that might be stable, with further starts where a carrier might settle on one atom. In the main cell the lowest states' energies add r²SCAN's change from that k-point to a 2×2×2 mesh. Charged cells have Kumagai and Oba's correction (Phys. Rev. B 89, 195205), by our own code, with the static permittivity. Band edges are the perfect crystal's in the same functional, a hybrid's from a coarse mesh plus r²SCAN's change to a fine one, and they aren't shifted to the measured gap. As a check of the size, r²SCAN's lowest structures were relaxed again in the large cell. There is no spin–orbit coupling, dispersion term or vibrational energy. Each run's spin is collinear and fixed. Open shells with no net spin were tried only on dangling bonds in a covalent crystal, or where some moments had turned over by themselves. Holes on separate anions were mostly tried only with parallel spins, so their net spin is undecided.", "known_error": "Against 60 measured levels of pairs, most of them in Si and none a deep one in an oxide, this method's HSE06 missed by 0.09 eV on average and by at most 0.42, so close levels or spins may be in the wrong order, and 14 of the 60 came out metastable or at or beyond a band's edge. Against 18 measured binding energies HSE06 missed by 0.21 eV on average and by at most 0.74, nearly always binding too strongly. Other functionals' values weren't checked against measurements. Levels in wide-gap oxides and nitrides are probably less sure, since they move with the share of exact exchange. The large cell moved about 95% of r²SCAN's levels and bindings by 0.09 eV or less, though it tends to move a layered host's further. Searching 61 defects again, with three times the random moves, found a lower state in HSE06 for 5 of them, by 0.2 to 0.5 eV, and at 7 of 183 stable charges.", "definitions": "The two parts are nearest neighbours of their kinds of site, and an interstitial lies beside its partner or on an atom beside it. A binding energy is the separate parts' energy less the pair's, so it's positive where they attract. At a fixed charge the parts share it in the cheapest way that their counted states allow, which may leave a hole (h⁺) or an electron (e⁻) to the crystal. At a given Fermi level each has its own stable charge, and electrons come and go at that level. A neutral defect is the lowest of its neutral state and its charged ones with their carriers given to the crystal, at the band's edge or self-trapped. Each charge has the lowest sites, shape and spin that were found for it, so a level may join states on unlike sites. Levels are thermodynamic. Stable charges, structures and unlabelled values are HSE06's. A level at or just beyond an edge is of a localised state, and may lie inside the real gap, above all where HSE06's is too narrow. Another functional's values are for the same charges, from its own valence band, and may lie outside its own gap. They're left out where no such state was obtained in it, or its lowest isn't counted. A state isn't counted if a carrier has over 30% of its weight spread on the far half of the atoms, so shallow, hydrogen-like levels are missing, and such a donor or acceptor shows as charged across the gap. Nor is one in which the host breaks down at an extreme charge, by joining its anions with more holes than the parts bring or by further atoms leaving their sites, though most that have a milder charge's shape do count, as do most pairs with v_O at +2. Such states weren't searched in full. A state's energy is its cell's less the perfect cell's, with its electrons exchanged at the valence band's top and no reservoir for its atoms. Its nearest atoms are in Å from its middle. An atom's moment is the spin in its share of the cell, which can be a neighbour's dangling bond's. A small v is a vacancy.", "notes_with_values_in_HSE06_unless_they_name_another_method": ["Some of these results are doubtful; see the notes after them."], "band_gap_eV": {"HSE06": 3.14, "r2SCAN": 2.6}, "binding_energies": {"at_fixed_charge": [{"reaction": "P_C(+1) + N_i(+1) → P_C–N_i(+2)", "binding_eV": {"HSE06": -0.65, "r2SCAN": -0.76, "r2SCAN_in_the_large_cell": -0.73}}, {"reaction": "P_C(+1) + N_i(-1) → P_C–N_i(0)", "binding_eV": {"HSE06": 0.55, "r2SCAN": 0.56, "r2SCAN_in_the_large_cell": 0.51}}], "by_fermi_level_in_HSE06": [{"fermi_level": "the valence band's top", "reaction": "P_C(+1) + N_i(+2) + e⁻ → P_C–N_i(+2)", "binding_eV": {"HSE06": -0.76}}, {"fermi_level": "mid-gap", "reaction": "P_C(+1) + N_i(0) + e⁻ → P_C–N_i(0)", "binding_eV": {"HSE06": 0.07}}, {"fermi_level": "the conduction band's bottom", "reaction": "P_C(+1) + N_i(-1) → P_C–N_i(0)", "binding_eV": {"HSE06": 0.55}}], "between_neutral_defects_in_HSE06": {"binding_eV": {"HSE06": 1.64}, "with_their_carriers_in_the_crystal": ["P_C(+1)"]}}, "stable_charges_in_HSE06": [2, 0], "charge_transition_levels": [{"transition": "(+2/0)", "above_valence_band_eV": {"HSE06": 0.91, "r2SCAN": 0.48, "r2SCAN_in_the_large_cell": 0.5}, "below_conduction_band_in_HSE06_eV": 2.23}], "levels_of_metastable_charges_between": [{"transition": "(+2/+1)", "above_valence_band_eV": {"HSE06": 1.07, "r2SCAN": 0.57}, "below_conduction_band_in_HSE06_eV": 2.07}, {"transition": "(+1/0)", "above_valence_band_eV": {"HSE06": 0.75, "r2SCAN": 0.39}, "below_conduction_band_in_HSE06_eV": 2.39}], "parts_alone": {"P_C": {"stable_charges_in_HSE06": [1], "charge_transition_levels": []}, "N_i": {"stable_charges_in_HSE06": [2, 1, 0, -1], "charge_transition_levels": [{"transition": "(+2/+1)", "above_valence_band_eV": {"HSE06": 0.12, "r2SCAN": -0.16, "r2SCAN_in_the_large_cell": -0.16}, "below_conduction_band_in_HSE06_eV": 3.02}, {"transition": "(+1/0)", "above_valence_band_eV": {"HSE06": 0.96, "r2SCAN": 0.57, "r2SCAN_in_the_large_cell": 0.55}, "below_conduction_band_in_HSE06_eV": 2.18}, {"transition": "(0/-1)", "above_valence_band_eV": {"HSE06": 2.05, "r2SCAN": 1.71, "r2SCAN_in_the_large_cell": 1.68}, "below_conduction_band_in_HSE06_eV": 1.09}]}}, "states": [{"method": "HSE06, with r²SCAN's change to the finer mesh in its energy", "charge": 4, "stable_for_fermi_levels_eV": null, "net_spin_μB": 0, "structure": "One P lies between the sites, with 1 N at 1.61 Å, 2 C at 1.84 to 1.94 Å and 3 Si at 2.18 to 2.54 Å. One N lies 0.60 Å from a 4-fold site of C, with 1 P at 1.61 Å and 2 Si at 1.77 Å. Those two atoms are 1.61 Å apart. Of the host's other atoms, these have drawn together: Si–Si from 3.08 to 2.51 Å, Si–Si from 3.08 to 2.52 Å and C–Si from 3.15 to 2.10 Å. Of the host's other atoms, these have drawn apart: Si–C from 1.89 to 2.63 Å.", "energy_eV": {"HSE06": -884.161}, "of_which_Kumagai_Oba_correction_eV": 2.962}, {"method": "HSE06, with r²SCAN's change to the finer mesh in its energy", "charge": 3, "stable_for_fermi_levels_eV": null, "net_spin_μB": 1, "structure": "One Si lies between the sites, with 1 N at 1.68 Å, 3 C at 1.79 to 2.02 Å and 2 Si at 2.45 Å. One P lies on a 4-fold site of C, with 1 N at 1.69 Å and 4 Si at 2.17 to 2.75 Å. One N lies 0.80 Å from a 4-fold site of Si, with 1 C at 1.41 Å, 1 Si at 1.68 Å and 1 P at 1.69 Å. Its largest moments, in μB, are 0.34 on N and 0.14 on C.", "energy_eV": {"HSE06": -884.782}, "of_which_Kumagai_Oba_correction_eV": 1.764}, {"method": "HSE06, with r²SCAN's change to the finer mesh in its energy", "charge": 2, "stable_for_fermi_levels_eV": [0.0, 0.91], "net_spin_μB": 0, "structure": "One P lies on a 4-fold site of C, with 1 N at 1.67 Å and 4 Si at 2.14 to 2.70 Å. One N lies 0.84 Å from a 4-fold site of Si, with 1 C at 1.48 Å, 1 Si at 1.65 Å and 1 P at 1.67 Å. Those two atoms are 1.67 Å apart. Of the host's other atoms, these have drawn together: Si–Si from 3.08 to 2.48 Å, Si–Si from 3.08 to 2.49 Å and Si–C from 3.15 to 2.09 Å. Of the host's other atoms, these have drawn apart: Si–C from 1.88 to 2.55 Å.", "energy_eV": {"HSE06": -885.052}, "of_which_Kumagai_Oba_correction_eV": 0.886, "nearest_atoms": ["P -0.30 -0.08 0.78", "N 0.30 0.08 -0.78", "C 1.31 0.86 -1.51", "Si -0.86 -0.43 -1.84", "Si 1.31 -1.18 1.65", "Si -0.46 1.88 1.63", "Si -2.16 -1.16 1.48", "Si 2.74 -0.16 -0.96", "C -0.58 -2.20 -1.74"], "next_state_found": {"method": "HSE06, with r²SCAN's change to the finer mesh in its energy", "higher_by_eV": {"HSE06": 0.36}, "net_spin_μB": 0, "structure": "One P lies 0.90 Å from a 4-fold site of C, with 1 N at 1.61 Å, 1 C at 1.89 Å and 3 Si at 2.10 to 2.30 Å. One N lies 0.88 Å from a 4-fold site of C, with 1 P at 1.61 Å and 2 Si at 1.70 to 1.72 Å. Those two atoms are 1.61 Å apart. Of the host's other atoms, these have drawn apart: Si–C from 1.88 to 2.62 Å."}}, {"method": "HSE06, with r²SCAN's change to the finer mesh in its energy", "charge": 1, "stable_for_fermi_levels_eV": null, "net_spin_μB": 1, "structure": "One P lies 0.64 Å from a 4-fold site of C, with 1 N at 1.57 Å, 4 Si at 2.05 to 2.61 Å and 1 C at 2.65 Å. One N lies 0.94 Å from a 4-fold site of C, with 1 P at 1.57 Å and 2 Si at 1.71 Å. Those two atoms are 1.57 Å apart. Its largest moments, in μB, are 0.57 on P.", "energy_eV": {"HSE06": -883.983}, "of_which_Kumagai_Oba_correction_eV": 0.283}, {"method": "HSE06, with r²SCAN's change to the finer mesh in its energy", "charge": 0, "stable_for_fermi_levels_eV": [0.91, 3.14], "net_spin_μB": 0, "structure": "One N lies between the sites, with 1 C at 1.43 Å and 3 Si at 1.64 to 2.06 Å. One P lies on a 4-fold site of C, with 4 Si at 2.14 to 2.16 Å. Those two atoms are 2.81 Å apart. Of the host's other atoms, these have drawn apart: Si–C from 1.89 to 2.72 Å.", "energy_eV": {"HSE06": -883.236}, "of_which_Kumagai_Oba_correction_eV": 0, "nearest_atoms": ["N -0.91 -0.71 -0.80", "P 0.91 0.71 0.80", "C -0.62 0.21 -1.86", "Si -0.69 -2.34 -0.88", "Si -2.19 0.75 -1.06", "Si -0.86 -0.41 1.24", "Si 0.91 2.71 1.55", "Si 2.64 -0.31 1.55", "Si 0.99 0.86 -1.36", "C -0.67 -2.26 0.99", "C -2.27 0.75 0.84"], "next_state_found": {"method": "HSE06", "higher_by_eV": {"HSE06": 0.5}, "net_spin_μB": 0, "structure": "One P lies 0.45 Å from a 4-fold site of C, with 1 N at 1.60 Å and 3 Si at 2.11 to 2.12 Å. One N lies between the sites, with 1 P at 1.60 Å and 2 Si at 1.63 to 1.88 Å. Those two atoms are 1.60 Å apart."}}, {"method": "HSE06, with r²SCAN's change to the finer mesh in its energy", "charge": -1, "stable_for_fermi_levels_eV": null, "net_spin_μB": 1, "structure": "One P lies 0.73 Å from a 4-fold site of C, with 1 N at 1.63 Å, 3 Si at 2.04 to 2.52 Å and 1 C at 2.57 Å. One N lies 0.92 Å from a 4-fold site of C, with 1 P at 1.63 Å and 2 Si at 1.68 to 1.69 Å. Those two atoms are 1.63 Å apart. Its largest moments, in μB, are 0.20 on Si.", "energy_eV": {"HSE06": -879.168}, "of_which_Kumagai_Oba_correction_eV": 0.026}, {"method": "HSE06, with r²SCAN's change to the finer mesh in its energy", "charge": -2, "stable_for_fermi_levels_eV": null, "net_spin_μB": 0, "structure": "One P lies on a 4-fold site of C, with 4 Si at 2.14 to 2.22 Å. One N lies between the sites, with 4 Si at 1.68 to 1.74 Å. Those two atoms are 3.90 Å apart.", "energy_eV": {"HSE06": -876.507}, "of_which_Kumagai_Oba_correction_eV": 0.385}], "search": {"charges_tried": [-2, -1, 0, 1, 2, 3, 4], "r2SCAN_relaxations_in_the_small_cell": 488, "r2SCAN_relaxations_in_the_main_cell": 45, "HSE06_relaxations": 28}, "host_crystal": {"lattice": "relaxed in r²SCAN", "primitive_cell_Å": ["3.0775 0.0000 0.0000", "-1.5388 2.6652 0.0000", "0.0000 0.0000 10.0765"], "atoms_Å": ["Si 0.0000 0.0000 10.0762", "Si 0.0000 0.0000 5.0380", "Si 0.0000 1.7768 2.5194", "Si 1.5388 0.8884 7.5577", "C 0.0000 0.0000 1.8885", "C 0.0000 0.0000 6.9268", "C 0.0000 1.7768 4.4143", "C 1.5388 0.8884 9.4526"], "static_permittivity_in_r2SCAN_xx_yy_zz": [9.7, 9.7, 10.4], "supercells": {"small": {"atoms": 96, "nearest_image_Å": 10.7}, "main": {"atoms": 160, "nearest_image_Å": 12.3, "matrix": [[0, 4, 0], [2, -1, -1], [-5, -2, 0]], "k_point": [0.188, 0.145, 0.25]}, "large": {"atoms": 320, "nearest_image_Å": 15.9}}}, "notes_on_the_results": {"notes_with_values_in_HSE06_unless_they_name_another_method": ["In r²SCAN, at some Fermi levels, the atoms of N_i are lower as another defect of charge +3, which isn't counted. There: One N lies on a 4-fold site of C, with 4 Si at 1.82 to 1.93 Å. One C lies 0.66 Å from a 4-fold site of C, with 1 C at 1.26 Å and 2 Si at 1.88 Å. Those two atoms are 3.87 Å apart. Of the host's other atoms, these have drawn apart: Si–C from 1.88 to 2.61 Å and Si–C from 1.88 to 2.61 Å."]}, "run_times": ["search of many r²SCAN relaxations, four at a time, in the small cell, 11 runs (96 to 97 atoms): 460 to 1,687 s each on 16 vCPUs (AMD EPYC).", "r²SCAN relaxation, in the main cell, 46 runs: 28 to 158 s each on 8 vCPUs (AMD EPYC, Intel Xeon).", "HSE06 band edges, in the primitive cell (8 atoms): 8 s on 32 vCPUs (AMD EPYC).", "r²SCAN band edges, in the primitive cell, 2 runs (8 atoms): 6 to 10 s each on 32 vCPUs (AMD EPYC).", "HSE06 relaxation, in the main cell, 29 runs: 5 to 18 s each on one H100.", "r²SCAN single point, in the main cell on 2×2×2 k-points, 29 runs: 26 to 99 s each on 16 vCPUs (AMD EPYC, Intel Xeon).", "r²SCAN single point, in the main cell, 13 runs: 24 to 54 s each on 8 vCPUs (AMD EPYC).", "r²SCAN relaxation, in the large cell: 31 s on 32 vCPUs (AMD EPYC).", "r²SCAN relaxation, in the large cell, 2 runs: 5 to 6 s each on one H100."]}